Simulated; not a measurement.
{"formula": "Sr2PuRuO6", "space_group": "P2_1/c", "property": "relaxed structure and formation energy", "method": {"name": "r²SCAN", "program": "dft", "known_error": "On compounds of Pa to Cm in our tests, with or without rVV10, it missed over 50 measured formation enthalpies by 0.07 to 0.08 eV per atom and 147 volumes by 2.2% on average."}, "notes": ["A learned potential took the relaxation's first steps, and DFT finished it. No distortion of lower symmetry was looked for, except any that an order of spins or orbitals brings, so the crystal may be unstable against one.", "The values with spin–orbit coupling rest on a further run, with no atom moved and the spins started along c. All the others leave it out. With Pa to Cm we haven't tested the coupling's effect on the formation energy against measurement, and it can differ much between functionals and between programs.", "The hull is built from a list of measured and predicted phases of these elements, in the same method. Most of those were relaxed by a learned potential and then loosely by DFT, which in a few left the potential's cell as it was.", "In our tests the cohesive energies of 22 transition metals missed by 0.4 eV per atom on average, and a compound carries its elements' errors in proportion.", "In our tests the cohesive energies of Th to Cm missed by up to 1 eV per atom.", "The density takes Pu's mass number as 244.", "The states at the Fermi level are averaged over about 0.1 eV.", "A label such as O1 counts that element's sites, in the structure's order.", "Our list of phases has no other structure of this formula, so none was compared.", "A partly filled 5f shell has several states in r²SCAN, and a calculation can end in one that is up to 0.1 eV per atom above the lowest, with another gap and another ranking of the magnetic orders.", "The moments on plutonium are the spins alone, without the orbital moment, which opposes the spin and is usually as large or larger. The real moments on plutonium, and their order, may be quite different, or they may vanish.", "Plutonium has no stable isotope, so this crystal is radioactive.", "Without a U, r²SCAN can turn an insulating oxide or halide with moments into a metal.", "The magnetic orders were compared without spin–orbit coupling, which is strong on Ru, and can change which is lowest.", "r²SCAN can give a metal moments that are too large, or that the real one lacks, and can choose the wrong order."], "caution": "Some of these results are doubtful; see the notes after them.", "values": {"formation_energy_eV_per_atom": -2.693, "energy_above_hull_meV_per_atom": 31, "cohesive_energy_eV_per_atom": 5.71, "band_gap_eV": 0.0, "states_at_fermi_level_per_eV_per_atom": 0.13, "unenhanced_sommerfeld_coefficient_mJ_per_K2_per_mol_of_atoms": 0.32, "density_g_per_cm3": 7.39, "volume_Å3_per_atom": 13.85, "magnetic_order": "ferrimagnetic", "kind_of_order_is_decided_in_this_method": true, "net_moment_μB_per_formula_unit": 2.0, "formation_energy_with_spin_orbit_eV_per_atom": -2.713, "band_gap_with_spin_orbit_eV": 0.0, "states_at_fermi_level_with_spin_orbit_per_eV_per_atom": 0.15, "dimensions_of_bonding": 3, "is_polar": false, "nearest_neighbours_Å": {"Ru–O": 1.97, "Pu–O": 2.19, "Sr–O": 2.53}, "neighbours": {"Sr": "10 O (8 at 2.53 to 2.88 and 2 at 3.30 to 3.31 Å) [2 more O at 3.46 to 3.49 Å]", "Pu": "6 O (4 at 2.19 and 2 at 2.21 Å) [PuO₆ octahedron]", "Ru": "6 O (2 at 1.97, 2 at 2.02 and 2 at 2.03 Å) [RuO₆ octahedron]", "O1": "1 Ru at 1.97 Å, 1 Pu at 2.21 Å and 4 Sr (2 at 2.53 to 2.65 and 2 at 3.30 to 3.31 Å)", "O2": "1 Ru at 2.02 Å, 1 Pu at 2.19 Å and 3 Sr (1 at 2.56, 1 at 2.78 and 1 at 2.88 Å)", "O3": "1 Ru at 2.03 Å, 1 Pu at 2.19 Å and 3 Sr (1 at 2.55, 1 at 2.76 and 1 at 2.88 Å)"}, "shortest_distances_of_other_pairs_Å": {"Sr–Pu": 3.4, "Sr–Ru": 3.4}, "lowest_mixture_of_other_formulas": [{"formula": "Sr2RuO4", "space_group": "Cmce", "share_of_atoms": 0.7, "formation_energy_eV_per_atom": -2.356, "structure_is_by_analogy": true}, {"formula": "PuO2", "space_group": "Fm-3m", "share_of_atoms": 0.3, "formation_energy_eV_per_atom": -3.581, "structure_is_from": "the Materials Project"}], "energy_above_that_mixture_meV_per_atom": 31}, "structure": {"cell": {"a": 5.789, "b": 5.869, "c": 9.977, "beta": 125.21}, "sites": [["Sr", "4e", 0.2586, 0.0368, 0.7497], ["Pu", "2a", 0, 0, 0], ["Ru", "2d", 0.5, 0, 0.5], ["O", "4e", 0.1897, 0.0206, 0.2656], ["O", "4e", 0.2605, 0.7045, 0.0371], ["O", "4e", 0.3376, 0.2232, 0.0408]], "relaxed_in": "r²SCAN", "before_relaxation": {"source": "a calculated one from the Alexandria database", "space_group": "P2_1/c", "cell": {"a": 5.815, "b": 5.845, "c": 10.05, "beta": 125.07}, "sites": [["Sr", "4e", 0.2584, 0.0329, 0.7511], ["Pu", "2a", 0, 0, 0], ["Ru", "2d", 0.5, 0, 0.5], ["O", "4e", 0.1863, 0.0149, 0.2573], ["O", "4e", 0.2605, 0.7091, 0.0375], ["O", "4e", 0.3293, 0.2225, 0.0372]]}}, "notes_on_the_results": {"notes": ["Through its 10 O, Sr shares faces with 2 Sr, 2 Pu and 2 Ru, edges with 4 Sr, 2 Pu and 2 Ru, and corners with 8 Sr. Through its 6 O, Pu shares faces with 4 Sr, edges with 4 Sr, and corners with 6 Ru. Through its 6 O, Ru shares faces with 4 Sr, edges with 4 Sr, and corners with 6 Pu.", "The formation energy is relative to fcc Sr (ferromagnetic in r²SCAN, unlike the real metal; the moments lower that metal by about 8 meV per Sr atom), distorted δ-Pu (not its usual form, antiferromagnetic in r²SCAN, unlike the real metal), hcp Ru and O₂ molecules.", "It has no gap, as the valence and conduction bands overlap, by at least 0.22 eV. r²SCAN puts the filled 5f levels of plutonium too high and the empty ones too low, which can close a gap, and then makes its magnetic order unreliable.", "With spin–orbit coupling it has no gap, as the valence and conduction bands, of both spins together, overlap by at least 0.30 eV. Without it there is none, as they overlap by at least 0.22 eV. The two overlaps come from different k-points, so a change in them needn't all be the coupling's."]}, "run_times": {"relaxation_and_ground_state": ["The learned potential PET-OMat, first guess at the structure, which DFT may not use (20 atoms): 8 s on 4 vCPUs (AMD EPYC).", "r²SCAN single point (20 atoms, 36 k-points, spin-polarised): 7.6 min on 4 vCPUs (Intel Xeon).", "r²SCAN single point, 26 runs (spin-polarised): from 20 s (20 atoms, 96 k-points, light settings) to 5.7 min (40 atoms, 60 k-points, light settings) on 16 vCPUs, summing to 56 min.", "r²SCAN relaxation, 2 runs (20 atoms, spin-polarised, 8 steps): 5.4 min (72 k-points) and 7.9 min (150 k-points) on 16 vCPUs (Intel Xeon).", "r²SCAN relaxation (20 atoms, 72 k-points, spin-polarised, 17 steps): 14 min on 32 vCPUs (AMD EPYC).", "r²SCAN relaxation, with its SCF unconverged (20 atoms, 72 k-points, spin-polarised): 2.2 min on 16 vCPUs (Intel Xeon).", "r²SCAN single point with band energies, 4 runs (20 atoms, 350 k-points, spin-polarised): from 3.0 min (bands at 9 k-points) to 4.9 min (bands at 226 k-points) on 16 vCPUs (Intel Xeon), summing to 15 min.", "r²SCAN single point with density of states (20 atoms, 64 k-points, 512-point k-mesh for the density of states, spin-polarised): 97 s on 16 vCPUs (Intel Xeon).", "r²SCAN+SOC single point with density of states (20 atoms, 64 k-points, 512-point k-mesh for the density of states): 12 min on 16 vCPUs (Intel Xeon).", "r²SCAN+SOC single point with band energies (20 atoms, 64 k-points, bands at 20 k-points): 7.5 min on 16 vCPUs (Intel Xeon).", "Together these used 36 vCPU-hours."]}}